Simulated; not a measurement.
{"formula": "Cu2ZnGeTe4", "space_group": "I-42m", "property": "orbital make-up of the electronic states", "method": {"name": "r²SCAN+rVV10, with Löwdin's projections of the states", "program": "our DFT code", "known_error": "In our tests on 61 crystals, our DFT code and VASP agreed within 0.05 eV on a centre and 1 point on a share nine times in ten, but another choice of orbitals often changes a share by 10 to 60% of itself, and typically moves a centre by 0.1 eV, or by 0.3 for an early metal's d and 0.7 for a metal's p."}, "notes": ["Our DFT code projects the states on free atoms' orbitals, made orthogonal by Löwdin's method, and our own script averages over energy, so counts and shares are approximate.", "A shell's centre is the mean energy of the middle 80% of its filled states, over all its element's atoms, and its marks are the means around their 10% and 90% points. Its count includes its share of the bonds, so a formally empty shell has one too.", "In our tests against measurement (in arXiv:1505.05245 and arXiv:2007.11150), r²SCAN put the d states of Zn and Cd 1.6 to 3.2 eV too high.", "Energies are from the Fermi level, and states are counted down to −12 eV, or −17 for Zn 3d, Ge 4s, Ge 4p, Te 5s and Te 5p. A shell may have gaps between its marks, so its centre is a mean and needn't be a level. Weight in a distant band can pull a mark far out, and the centre too.", "Densities of states are of both spins, and are converged to about 5%, except beside narrow peaks and in dips. Those at the Fermi level are averaged over about 0.1 eV, so beside a steep edge they take in its tail.", "The rest of the states lies in shells that aren't named, such as most elements' outer s, or in no orbital, as between the atoms. Most metals' empty p shells aren't projected on, so their neighbours' counts and shares take in part of that weight.", "These states are calculated without spin–orbit coupling, which would split Te 5p.", "The remaining notes are on the crystal's structure and ground state.", "r²SCAN+rVV10 puts Cu's and Ag's filled d levels too high, so such a compound's gap is typically 0.6 to 1.1 eV too narrow, and can close."], "values": {"filled_shells": {"Cu 3d": {"electrons_per_atom": 9.8, "centre_eV": -2.59, "lower_mark_eV": -3.7, "upper_mark_eV": -1.4}, "Zn 3d": {"electrons_per_atom": 10.0, "centre_eV": -7.62, "lower_mark_eV": -7.7, "upper_mark_eV": -7.5}, "Ge 4s": {"electrons_per_atom": 1.5, "centre_eV": -9.8, "lower_mark_eV": -13.1, "upper_mark_eV": -5.6}, "Ge 4p": {"electrons_per_atom": 2.4, "centre_eV": null, "lower_mark_eV": null, "upper_mark_eV": -2.0}, "Te 5s": {"electrons_per_atom": 1.8, "centre_eV": -11.92, "lower_mark_eV": -13.1, "upper_mark_eV": -7.4}, "Te 5p": {"electrons_per_atom": 4.6, "centre_eV": -3.45, "lower_mark_eV": -6.0, "upper_mark_eV": -1.0}}, "states_at_the_fermi_level_per_eV_per_atom": 0.036, "mean_states_per_eV_per_atom_in_ranges_from_the_fermi_level": {"−1.5 to 0 eV": 0.48, "−0.3 to 0 eV": 0.1, "0 to 0.3 eV": 0.026, "0 to 1.5 eV": 0.17}, "shares_at_the_fermi_level_percent": {"Te 5p": 64, "Cu 3d": 23, "Ge 4s": 5, "Te 5s": 2, "Ge 4p": 1, "Zn 3d": 1, "the rest": 5}, "states_at_the_fermi_level_per_eV_per_atom_of_its_element": {"Cu 3d": 0.033, "Zn 3d": 0.001, "Ge 4s": 0.013, "Ge 4p": 0.002, "Te 5s": 0.001, "Te 5p": 0.046}}, "structure": {"cell": {"a": 5.996, "c": 11.911}, "sites": [["Cu", "4d", 0, 0.5, 0.25], ["Zn", "2a", 0, 0, 0], ["Ge", "2b", 0, 0, 0.5], ["Te", "8i", 0.2487, 0.2487, 0.3674]], "relaxed_in": "r²SCAN+rVV10", "starting_structure": "a calculated one from the Materials Project"}, "ground_state": {"method": "r²SCAN+rVV10", "program": "our DFT code", "energy_above_hull_meV_per_atom": 14, "magnetic_order": "none"}, "notes_on_the_results": {"notes": ["Part of Ge 4p lies far down, among the s bands, which pull its lower mark down to −12.0 eV, and can pull its centre too, which comes out at −5.12 eV, so neither is given as a value.", "Within 1.5 eV of the Fermi level the density of states, per eV and atom and averaged over about 0.1 eV, is highest (0.78) at the lower end of that range. Within 1.5 eV of the Fermi level it is lowest (0.005) at +1.35 eV."]}, "run_times": {"this_property": ["Our DFT code, r²SCAN+rVV10 single point with density of states (8 atoms, 7×7×7 k-mesh, 12×12×12 k-mesh for the density of states): 23 s on 16 vCPUs (AMD EPYC)."]}}